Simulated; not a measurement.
{"formula": "MgZn2CrN4", "space_group": "Pmn2_1", "property": "orbital make-up of the electronic states", "method": {"name": "r²SCAN, with Löwdin's projections of the states", "program": "our DFT code", "known_error": "In our tests on 61 crystals, our DFT code and VASP agreed within 0.05 eV on a centre and 1 point on a share nine times in ten, but another choice of orbitals often changes a share by 10 to 60% of itself, and typically moves a centre by 0.1 eV, or by 0.3 for an early metal's d and 0.7 for a metal's p."}, "notes": ["Our DFT code projects the states on free atoms' orbitals, made orthogonal by Löwdin's method, and our own script averages over energy, so counts and shares are approximate.", "A shell's centre is the mean energy of the middle 80% of its filled states, over all its element's atoms, and its marks are the means around their 10% and 90% points. Its count includes its share of the bonds, so a formally empty shell has one too.", "What a shell has below the lowest energy that is counted, as in the 2s bands of N, O and F, is left out, so its count can be short.", "In our tests against measurement (in arXiv:1505.05245 and arXiv:2007.11150), r²SCAN put the d states of Zn and Cd 1.6 to 3.2 eV too high.", "Energies are from the valence-band top, and states are counted down to −12 eV, or −17 for Zn 3d. A shell may have gaps between its marks, so its centre is a mean and needn't be a level. Weight in a distant band can pull a mark far out, and the centre too.", "The shares of the highest filled and the lowest empty state are means over any states that are degenerate with them. Those within 0.3 eV can differ, since a flatter band nearby can outweigh that state.", "The rest of the states lies in shells that aren't named, such as most elements' outer s, or in no orbital, as between the atoms. Most metals' empty p shells aren't projected on, so their neighbours' counts and shares take in part of that weight.", "The remaining notes are on the crystal's structure and ground state.", "The gap in r²SCAN is typically 20 to 30% too narrow, by our tests."], "values": {"filled_shells": {"Zn 3d": {"electrons_per_atom": 9.9, "centre_eV": -5.77, "lower_mark_eV": -6.3, "upper_mark_eV": -3.8}, "Cr 3d": {"electrons_per_atom": 4.2, "centre_eV": -3.63, "lower_mark_eV": -5.7, "upper_mark_eV": -1.9}, "N 2p": {"electrons_per_atom": 4.5, "centre_eV": -2.84, "lower_mark_eV": -5.8, "upper_mark_eV": -0.7}}, "shares_within_0.3_eV_of_the_valence_band_top_percent": {"N 2p": 86, "Zn 3d": 9, "Cr 3d": 2, "the rest": 4}, "shares_within_0.3_eV_of_the_conduction_band_bottom_percent": {"Cr 3d": 58, "N 2p": 25, "Zn 3d": 1, "the rest": 16}, "shares_of_the_highest_filled_state_percent": {"N 2p": 88, "Zn 3d": 8, "Cr 3d": 1, "the rest": 3}, "shares_of_the_lowest_empty_state_percent": {"Cr 3d": 60, "N 2p": 22, "Zn 3d": 1, "the rest": 17}}, "structure": {"cell": {"a": 6.428, "b": 5.511, "c": 5.2}, "sites": [["Mg", "2a", 0, 0.1554, 0], ["Zn", "4b", 0.2466, 0.3306, 0.4927], ["Cr", "2a", 0, 0.8231, 0.4938], ["N", "2a", 0, 0.1247, 0.5963], ["N", "2a", 0, 0.8127, 0.1623], ["N", "4b", 0.223, 0.6769, 0.6069]], "relaxed_in": "r²SCAN", "starting_structure": "a calculated one from the Alexandria database"}, "ground_state": {"method": "r²SCAN", "program": "our DFT code", "energy_above_hull_meV_per_atom": 0, "magnetic_order": "none"}, "run_times": {"this_property": ["Our DFT code, r²SCAN single point with density of states (16 atoms, 100 k-points, 990-point k-mesh for the density of states): 39 s on 16 vCPUs (AMD EPYC)."]}}